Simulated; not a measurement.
{"material": "amorphous Zr₆₃Si₃₁Hf₆ oxide", "nominal_atomic_percent": {"Hf": 2.0, "O": 66.67, "Si": 10.33, "Zr": 21.0}, "how_its_cells_were_made": "The learned potential PET-MAD-S 1.6 cooled 6 melts of about 100 atoms (starting temperature 3400 to 4100 K) at 74 to 90 K/ps, with its pressure corrected to DFT's, to 45% of their starting temperature, and then to 300 K in a few ps. VASP, in r²SCAN+rVV10 without spin, then relaxed each glass's atoms and volume at 0 K. Springs kept the hot anions from pairing. So fast a quench leaves more disorder than a real glass has, and the composition may really crystallise or unmix.", "cell": "Number 2 of 6. One cell's values scatter about the glass's.", "atoms_in_the_cell": {"Hf": 2, "O": 68, "Si": 11, "Zr": 21}, "structure": {"method": "A learned potential's quench, last relaxed in r²SCAN+rVV10 by our DFT code.", "cubic_cell_side_angstrom": 11.085, "positions_angstrom": {"Hf": [[8.29, 1.53, 6.96], [4.59, 1.98, 4.03]], "O": [[9.23, 3.86, 9.79], [11.08, 4.47, 1.01], [0.6, 4.86, 3.91], [0.47, 0.04, 5.29], [2.54, 4.01, 7.57], [0.81, 8.04, 9.61], [3.38, 1.68, 9.22], [5.6, 3.83, 0.58], [9.92, 6.47, 10.55], [4.87, 6.54, 1.03], [10.31, 4.37, 7.18], [0.63, 7.62, 4.31], [3.76, 0.0, 0.38], [3.44, 0.54, 2.91], [3.06, 1.21, 5.27], [0.41, 2.32, 9.97], [0.48, 10.31, 2.9], [5.61, 10.43, 2.14], [7.54, 5.17, 8.26], [4.84, 8.99, 8.9], [7.37, 10.88, 7.17], [7.95, 3.28, 6.13], [6.64, 10.55, 9.63], [1.79, 5.95, 5.97], [8.15, 10.67, 2.77], [9.96, 9.77, 9.19], [9.59, 9.26, 4.33], [9.58, 6.29, 5.23], [0.48, 9.11, 7.12], [7.1, 8.83, 0.94], [5.07, 2.81, 5.82], [8.0, 3.05, 0.76], [0.61, 5.13, 9.25], [6.91, 5.94, 5.49], [8.32, 8.64, 6.5], [3.36, 9.63, 5.44], [6.3, 1.39, 0.06], [8.68, 0.63, 5.16], [6.1, 2.18, 2.69], [2.79, 7.47, 10.88], [6.91, 8.58, 3.63], [0.94, 7.39, 1.61], [10.23, 1.48, 7.36], [2.93, 6.63, 8.15], [10.83, 2.37, 4.95], [5.77, 9.06, 6.33], [10.12, 1.8, 2.16], [0.4, 10.96, 11.08], [1.5, 1.85, 7.09], [2.75, 6.2, 3.48], [7.73, 1.83, 9.01], [8.9, 0.39, 10.86], [3.4, 3.35, 3.31], [1.78, 2.24, 1.19], [4.5, 0.19, 7.31], [9.8, 9.09, 0.66], [6.48, 5.4, 2.6], [5.63, 3.42, 8.41], [5.63, 0.05, 4.89], [4.43, 5.38, 6.42], [9.04, 7.19, 2.27], [2.44, 5.25, 0.95], [10.08, 7.35, 7.88], [3.24, 9.2, 2.34], [2.59, 10.31, 9.37], [7.81, 7.82, 9.35], [8.69, 4.45, 3.6], [7.12, 5.69, 11.06]], "Si": [[6.52, 2.57, 1.23], [4.05, 10.53, 1.87], [5.96, 5.4, 1.1], [10.08, 10.31, 10.73], [2.97, 5.51, 7.01], [4.75, 10.28, 5.98], [0.25, 1.38, 6.16], [1.45, 6.18, 4.41], [6.98, 9.6, 2.33], [10.91, 8.62, 8.5], [7.47, 0.74, 10.18]], "Zr": [[7.8, 6.27, 3.79], [7.07, 3.85, 9.72], [4.48, 10.97, 9.43], [2.9, 8.29, 9.16], [0.59, 3.4, 8.29], [9.49, 5.6, 8.7], [10.22, 8.09, 5.85], [9.87, 4.25, 5.05], [6.23, 4.49, 6.62], [3.16, 7.18, 1.76], [1.92, 1.07, 10.71], [10.63, 8.42, 2.53], [7.55, 9.95, 5.14], [10.1, 2.91, 0.46], [0.87, 6.21, 10.95], [2.18, 10.65, 4.23], [6.89, 9.07, 8.11], [1.83, 3.94, 2.27], [9.95, 0.43, 3.53], [8.29, 7.45, 0.18], [3.61, 2.15, 7.14]]}}, "density": {"method": "The volume that VASP's r²SCAN+rVV10 gave after the learned potential's quench.", "known_error": "It was 4% from the measured density (root mean square) in 45 oxide glasses and dense films.", "g_per_cm3": 4.47}, "thermal_conductivity": {"method": "Calculated by the harmonic theory of Allen and Feldman, in r²SCAN+rVV10 without spin, by our plane-wave PAW DFT code. That relaxed the cell's atoms again at its volume, to 0.003 eV/Å, and found its force constants by perturbation theory, at 500 eV and Γ. They were interpolated to 4×4×4 wavevectors, with the long-ranged forces of the Born charges. A mode's diffusivity sums its couplings to the others by the heat flux, and we gave that sum's delta function a Gaussian's standard deviation of 1.2 meV, which is four spacings of the lower half of the modes. The modes have Bose–Einstein statistics, and the structure is frozen at every temperature. Anharmonicity, the long free paths of sound waves, any electrons' heat and a film's interfaces are left out.", "known_error": "It usually reads low, and it failed its check on films. For about 55 bulk oxide glasses at room temperature, it gave a median 0.8 of the measured value, and 0.65 to 1.1 for eight in ten. About a quarter of those were measured as diffusivities, which we multiplied by our own heat capacities. For 19 oxide and nitride films the median was 0.8 too, but that range was 0.5 to 1.6, and it predicted the changes between one laboratory's films no better than assuming none. In–Zn and In–Ga–Zn oxides read 0.45 to 0.75, and no oxide of Hf or Zr could be checked. Other temperatures are nearly unchecked, and the cold values can be much lower still, as Si₃N₄'s was at 100 K.", "at_300_k_w_per_m_k": 0.794, "along_x_y_and_z_at_300_k_w_per_m_k": [0.768, 0.752, 0.861], "by_temperature_w_per_m_k": {"100 K": 0.409, "150 K": 0.56, "200 K": 0.665, "250 K": 0.74, "300 K": 0.794, "400 K": 0.863, "500 K": 0.903, "600 K": 0.928}}, "dielectric_response": {"method": "Perturbation theory in r²SCAN+rVV10 by our DFT code, on a shifted 2×2×2 mesh, with the ions' part from the harmonic modes at Γ. One soft mode can dominate that part in a cell.", "known_error": "These weren't themselves checked against measurements. In 356 oxide cells both constants were a median 2% above those of a method in VASP, whose static constant erred by about 25% against measured oxides. That one was 1.6 to 1.8 times too high for five of nine films with much La or Zr, and only 0.4 to 0.6 of the four highest measured constants, those of Nb₂O₅, SrTa₂O₆, LaLuO₃ and a bismuth borate.", "electronic_dielectric_constant": 3.68, "static_dielectric_constant": 14.6, "mean_born_charges_e": {"Hf": 4.85, "O": -2.25, "Si": 3.53, "Zr": 4.98}}, "run_times": ["r²SCAN+rVV10 relaxation, perturbation theory with a field and Allen–Feldman sums in our DFT code (102 atoms): 612 s on 16 vCPUs (AMD EPYC)."]}